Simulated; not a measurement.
{"formula": "Ba8SrB6N12", "space_group": "Pm-3m", "property": "band gap under pressure", "method": {"name": "r²SCAN, from cells of slightly less and more volume with the shape and atoms relaxed, at 0 K", "program": "dft", "known_error": "In our tests of r²SCAN on nine mostly stiff crystals without moments, the gap's dE/d ln V was on average 1.0 eV from the measured one and its dE/dP 7 meV per GPa, though a soft crystal's error per GPa can be many times that."}, "notes": ["The remaining notes are on the crystal's structure and ground state.", "The gap in r²SCAN is typically 20 to 30% too narrow, by our tests."], "caution": "Some of these results are doubtful; see the notes after them.", "structure": {"cell": {"a": 7.973}, "sites": [["Ba", "8g", 0.2619, 0.2619, 0.2619], ["Sr", "1a", 0, 0, 0], ["B", "3c", 0, 0.5, 0.5], ["B", "3d", 0.5, 0, 0], ["N", "6e", 0.3306, 0, 0], ["N", "6f", 0.1681, 0.5, 0.5]], "relaxed_in": "r²SCAN", "starting_structure": "a calculated one from the Materials Project"}, "values": {"gap_slope_with_pressure_meV_per_GPa": null, "gap_slope_with_log_volume_eV": null, "least_direct_gap_slope_with_log_volume_eV": null, "hydrostatic_bulk_modulus_GPa": 67.8}, "ground_state": {"method": "r²SCAN", "program": "dft", "energy_above_hull_meV_per_atom": 0, "band_gap_eV": 2.61, "magnetic_order": "none"}, "notes_on_the_results": {"notes": ["With 2% less and more volume (steps of 0.02 in ln V), and the shape and atoms relaxed, the pressure changes by +1.42 and −1.30 GPa, which is a bulk modulus of 67.8 GPa.", "The r²SCAN gap changes by +48 meV when squeezed and by −62 meV when stretched. Those make no single slope. The squeezed side alone gives a dE/d ln V of −2.38 eV and the stretched side −3.08, and neither counts as a result.", "The least direct gap is given no slope, since the cell folds the bands of a smaller one."]}, "run_times": {"this_property": ["r²SCAN relaxation in a fixed cell, 3 runs (27 atoms, 5×5×5 k-mesh): from 12 s (2 steps) to 24 s (4 steps) on 16 vCPUs (AMD EPYC), summing to 54 s.", "r²SCAN single point with band energies, 3 runs (27 atoms, 3×3×3 k-mesh, bands at 16 k-points): 8 to 9 s each on 16 vCPUs (AMD EPYC), summing to 25 s.", "Together these used 21 vCPU-minutes."]}}